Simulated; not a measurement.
{"formula": "Zn4Si2O7(OH)2·H2O", "space_group": "Imm2", "property": "the elastic constants, and the bulk, shear and Young's moduli, in a hybrid", "method": {"name": "small strains in a hybrid, starting from the crystal as relaxed in PBE0", "program": "dft", "run_in": "PBE0", "as_run": ["The DFT code strained the relaxed crystal in PBE0. Its stresses are corrected for a coarse k-mesh by runs of r²SCAN."], "in_general": "The crystal is strained slightly along each independent direction, in the hybrid that relaxed it and its own magnetic order. Each cell's atoms are relaxed on a coarse k-mesh, and r²SCAN's change of stress on a fine one corrects for that, except in a magnetic or correlated insulator, or where a strain nearly closes r²SCAN's gap. The moduli are Hill's means at 0 K. The DFT code relaxes the crystal and each strained cell's atoms, and gives the stresses. Our own scripts combine them and fit the constants."}, "notes": ["The DFT code strained the relaxed crystal in PBE0. Its stresses are corrected for a coarse k-mesh by runs of r²SCAN."], "caution": "Some of these results are doubtful; see the notes after them.", "values": {"bulk_modulus_in_GPa": null, "shear_modulus_in_GPa": null, "Young's_modulus_in_GPa": null}, "structure": {"cell": {"a": 8.465, "b": 10.74, "c": 5.121}, "sites": [["Zn", "8e", 0.202, 0.1633, 0], ["H", "4c", 0.3751, 0, 0.1708], ["H", "4c", 0.4116, 0, 0.6488], ["Si", "4d", 0, 0.1467, 0.5067], ["O", "2a", 0, 0, 0.5883], ["O", "2b", 0, 0.5, 0.0293], ["O", "4c", 0.3012, 0, 0.0276], ["O", "4d", 0, 0.1665, 0.1934], ["O", "8e", 0.1587, 0.2061, 0.6349]], "relaxed_in": "PBE0", "starting_structure": "a measured one from the Crystallography Open Database"}, "notes_on_the_results": {"notes": ["Stiffness: a strain of about 1% moves atoms by up to 0.15 Å, too far for the stresses to be taken as linear in it, so there are no reliable elastic constants. The crystal is very soft along that motion, or unstable.", "A linear fit to the stresses all the same gives, in GPa, C₁₁ = 116, C₁₂ = 83.5, C₁₃ = 53.3, C₂₂ = 151, C₂₃ = 54.8, C₃₃ = 120, C₄₄ = 18.7, C₅₅ = 28.7, C₆₆ = 25.2 (atoms relaxed under strains of about 1%, x along a and y in the plane of a and b). Hill's mean of those gives a bulk modulus of 84.2 GPa and a shear modulus of 26.6 GPa. These numbers may be far off, and don't count as results."]}, "run_times": {"this_calculation": ["r²SCAN relaxation in a fixed cell for the elastic constants, 7 runs (20 atoms, 96 k-points): from 41 s to 1.9 min (both of those: 8 steps) on 16 vCPUs, summing to 9.3 min.", "PBE0 relaxation in a fixed cell for the elastic constants, 6 runs (20 atoms, 3×3×3 k-mesh): from 2.4 min (5 steps) to 5.9 min (7 steps) on 16 vCPUs, summing to 24 min.", "r²SCAN single point for the elastic constants, 12 runs (20 atoms): from 7 s (3×3×3 k-mesh) to 43 s (96 k-points) on 4 vCPUs, summing to 3.5 min.", "Together these used 9.0 vCPU-hours."]}}